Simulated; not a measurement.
{"formula": "Mg2Ga2Se5", "space_group": "P-3m1", "property": "effective masses", "method": {"name": "r²SCAN+rVV10 without spin–orbit coupling or phonons, as the bare bands' conductivity masses, averaged over each edge's carriers at 300 K", "program": "The DFT code and BoltzTraP2 26.3.1", "known_error": "In our tests against HSE06 with spin–orbit coupling, r²SCAN's mean masses were 8% off for the electrons of 12 semiconductors and 13% off for the holes of nine, which were mostly too light."}, "notes": ["A carrier's mass is the harmonic mean over directions.", "The distance to the next band is the least at one k-point, among the states within 0.1 eV of the edge.", "Spin–orbit coupling splits a degenerate valence top, and can make the holes' density-of-states mass lighter.", "Values are capped at 50 mₑ. A heavier mass is only rough, and the interpolation's noise can make it far too light."], "caution": "The crystal's structure or ground state is in some doubt; see the notes after the results.", "values": {"electron_mass_mₑ": 0.16, "electron_masses_by_direction_mₑ": {"in the ab plane": 0.14, "along c": 0.25}, "electron_density_of_states_mass_mₑ": 0.16, "effective_density_of_conduction_states_at_300_K_per_cm3": 1.6e+18, "conduction_bottom_at": "Γ", "distance_to_the_next_conduction_band_eV": 0.56, "hole_mass_mₑ": 1.8, "hole_masses_by_direction_mₑ": {"in the ab plane": 1.2, "along c": "over 50"}, "hole_density_of_states_mass_mₑ": 4.4, "effective_density_of_valence_states_at_300_K_per_cm3": 2.4e+20, "valence_top_at": "Γ", "distance_to_the_next_valence_band_eV": 0.0}, "structure": {"cell": {"a": 3.881, "c": 16.001}, "sites": [["Mg", "2d", "1/3", "2/3", 0.0995], ["Ga", "2d", "1/3", "2/3", 0.6696], ["Se", "1a", 0, 0, 0], ["Se", "2d", "1/3", "2/3", 0.3978], ["Se", "2d", "1/3", "2/3", 0.8137]], "relaxed_in": "r²SCAN+rVV10", "starting_structure": "a calculated one, made by putting other elements into a structure from the Materials Project or the Crystallography Open Database and relaxing it with the learned potential PET-OMat"}, "ground_state": {"method": "r²SCAN+rVV10", "program": "dft", "energy_above_hull_meV_per_atom": 8, "magnetic_order": "none"}, "notes_on_the_results": {"notes": ["Holes, whose edge lies at Γ: 1.21 mₑ in the ab plane and 210 along c, with a harmonic mean of 1.81. Their density-of-states mass, with all bands and valleys, is 4.45 mₑ. Two bands meet at the edge.", "The remaining notes are on the crystal's structure and ground state.", "At its size, the gap in r²SCAN+rVV10 is typically 20 to 40% too narrow, by our tests, and can be under half the real one."]}, "run_times": {"this_property": ["r²SCAN+rVV10 single point with band energies, 3 runs (9 atoms, 144 k-points): from 9 s (bands at 1 k-point) to 14 s (bands at 29 k-points) on 4 vCPUs (AMD EPYC), summing to 35 s.", "r²SCAN+rVV10 single point with band energies, 4 runs (9 atoms, 144 k-points): from 9 s (bands at 127 k-points) to 15 s (bands at 320 k-points) on 16 vCPUs (AMD EPYC), summing to 48 s.", "BoltzTraP2, band interpolation and Boltzmann transport (9 atoms, 5 bands, 421 irreducible k-points): 29 s on 4 vCPUs (Intel Xeon).", "Together these used 17 vCPU-minutes."]}}